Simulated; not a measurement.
{"formula": "PbFe3(P2O7)2", "space_group": "P2_1/c", "property": "refractive index and optical absorption", "method": {"name": "r²SCAN+U by independent particles, moved to HSE06's gap, without excitons, local fields, phonons or spin–orbit coupling", "program": "dft", "known_error": "We have no test on magnets, and in our tests on 54 other crystals with direct gaps over 1.2 eV, it missed the refractive index measured below the gap by 3% on average."}, "notes": ["In a magnet one shift for all transitions is crude, and those within an ion's own shell, which colour many such crystals, are missing. If p, d or f levels of Pb form a band edge, spin–orbit coupling mixes them, which can brighten a weak or forbidden transition, though not one that parity forbids, and can shrink the spread between polarisations.", "Spin–orbit coupling, which is left out, narrows the band gap by an estimated 0.53 eV, and may move the onsets by as much.", "The onsets share the error of HSE06's gap. In our tests on 44 magnetic insulators of 3d metals, HSE06 missed the measured gap, mostly an edge of absorption, by 0.7 eV on average, and was usually too wide.", "Coordinates of k are in the reciprocal axes of the conventional cell.", "The remaining notes are on the crystal's structure and ground state.", "In our tests on oxides, the gap in r²SCAN with a U missed measured ones by 0.5 eV on average, and was about as often too wide as too narrow.", "With spin–orbit coupling a gap in r²SCAN+U is usually too narrow, so it needn't be nearer the real one than the gap without.", "r²SCAN+U can choose the wrong magnetic order, or give one to a crystal that really has none."], "caution": "The crystal's structure or ground state is in some doubt; see the notes after the results.", "structure": {"cell": {"a": 7.586, "b": 7.781, "c": 9.628, "beta": 112.21}, "sites": [["Pb", "2a", 0, 0, 0], ["Fe", "2b", 0.5, 0, 0], ["Fe", "4e", 0.3113, 0.1232, 0.4714], ["P", "4e", 0.1037, 0.0535, 0.7024], ["P", "4e", 0.3885, 0.7043, 0.1939], ["O", "4e", 0.0966, 0.5119, 0.8071], ["O", "4e", 0.1193, 0.1756, 0.5858], ["O", "4e", 0.185, 0.631, 0.1802], ["O", "4e", 0.2261, 0.1126, 0.8632], ["O", "4e", 0.3448, 0.6251, 0.611], ["O", "4e", 0.4714, 0.5777, 0.1146], ["O", "4e", 0.5009, 0.7157, 0.3622]], "relaxed_in": "r²SCAN+U (U = 2.5 eV on Fe)", "starting_structure": "a calculated one from the Materials Project"}, "values": {"refractive_index_at_long_wavelengths": 1.78, "electronic_permittivity": 3.17, "refractive_index_at_589_nm": 1.81, "refractive_index_at_589_nm_by_polarisation": {"along b": 1.8, "at 38° from a": 1.8, "at 16° from c": 1.82}, "birefringence_at_long_wavelengths": 0.022, "birefringence_at_589_nm": 0.023, "abbe_number": 46, "onset_of_direct_absorption_at_1_per_μm_eV": 4.5, "onset_above_band_gap_eV": 0.62, "onset_of_direct_absorption_at_10_per_μm_eV": 6.0, "direct_absorption_at_589_nm_per_μm": 0, "efficiency_of_an_ideal_solar_cell_0.5_μm_thick_by_direct_absorption_percent": 0.0}, "ground_state": {"method": "r²SCAN+U", "program": "dft", "energy_above_hull_meV_per_atom": 0, "magnetic_order": "antiferromagnetic"}, "notes_on_the_results": {"notes": ["Every transition is moved up by 0.61 eV, which makes the least direct gap 3.90 eV, as in HSE06. That is also its band gap, to within 0.02 eV.", "The transition across r²SCAN+U's least direct gap, at the zone-boundary point k = (0.5, 0.5, −0.5), is forbidden or nearly so: its Kane energy 2|p|²/m is under 0.01 eV. No transition at that point up to 3.0 eV higher has a mean Kane energy of 1 eV.", "Direct absorption that is under 1 per μm, but can still matter in a thick piece, begins at the least direct gap of 3.90 eV.", "Some polarisation reaches 1 per μm at 4.31 eV, and at 5.51 eV all of them do, a spread of 1.20 eV. The first polarisation lies along b and the last along b, 0° apart. In between, the strongest absorption falls back to 0.51 per μm, at 5.04 eV.", "Up to 11 eV, the mean ε₂, smoothed by 0.1 eV, has a peak of 2.9 at 7.7 eV.", "The remaining notes are on the crystal's structure and ground state.", "The ground state's band edges weren't searched for again with spin–orbit coupling, so its gap with that may be too wide."]}, "run_times": {"this_property": ["HSE06 single point with band energies (44 atoms, 12 k-points, bands at 6 k-points, spin-polarised): 2.4 min on 16 vCPUs (AMD EPYC).", "r²SCAN+U single point with independent-particle optics (44 atoms, 80 k-points, 315 bands, k·p interpolation between the k-points, spin-polarised): 3.9 min on 16 vCPUs (AMD EPYC).", "r²SCAN+U single point with independent-particle optics (44 atoms, 80 k-points, 1 k-point for the optics, 96 empty bands, spin-polarised): 5.5 min on 16 vCPUs (AMD EPYC).", "Together these used 3.2 vCPU-hours."]}}